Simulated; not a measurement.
{"formula": "Zr2RhAu", "space_group": "Amm2", "property": "Mössbauer parameters", "of": {"nucleus": "197Au"}, "method": {"name": "r²SCAN", "program": "dft", "known_error": "Those of linear gold(I) were 11 to 38% too small, and those of square-planar gold(III) up to 1.9 mm/s off, most of all where the measured one is near zero."}, "notes": ["Spin–orbit coupling is left out, which can move the gradients at and beside Au. In our tests it moved some heavy elements' by next to nothing, and Bi's in Bi₂Se₃ by over half.", "The line was fitted to shifts from −1.47 to +2.45 mm/s, so one outside that range may be further off."], "values": {"sites": {"Au": {"isomer_shift_mm_per_s": null, "quadrupole_splitting_mm_per_s": 3.4, "Vzz_1e21_V_per_m2": 32.0, "asymmetry": 0.05, "Vzz_axis": "along b"}}}, "structure": {"cell": {"a": 4.335, "b": 3.403, "c": 10.448}, "sites": [["Zr", "2a", 0, 0, 0], ["Zr", "2b", 0.5, 0, 0.2884], ["Rh", "2a", 0, 0, 0.7445], ["Au", "2b", 0.5, 0, 0.5613]], "relaxed_in": "r²SCAN", "starting_structure": "a calculated one from the Alexandria database"}, "ground_state": {"method": "r²SCAN", "program": "dft", "energy_above_hull_meV_per_atom": 6, "magnetic_order": "none"}, "notes_on_the_results": {"notes": ["The parameters are for atoms at rest. Velocities are for the γ ray of 77.3 keV. The splitting has the sign of eQVzz, for the ground level's tabulated quadrupole moment Q of +547 mb (Stone, IAEA, INDC(NDS)-0833, 2021).", "At Au the isomer shift comes out as +7.11 mm/s.", "By Löwdin's projections in the DFT code, Au's d orbitals hold 9.46 electrons, and dxy + dx²−y² − (dxz + dyz)/2 − dz² is −0.04, with z along the axis of Vzz. These counts move charge from anions to cations, so they compare only between sites with like neighbours, and to about 0.03 electron. A positive imbalance makes Vzz more positive, but uneven p orbitals, which aren't counted, often outweigh it.", "The isomer shift is against a source in Pt, from the density at the nucleus by a straight line that is fitted to the measured shifts of 12 sites. It misses those by nearly a fifth of their range, so the shift isn't given as a value."]}, "run_times": {"this_property": ["r²SCAN single point with electric field gradients (4 atoms, 13,056 k-points): 1.9 min on 16 vCPUs (Intel Xeon).", "r²SCAN single point with electric field gradients on a coarser k-mesh as a check (4 atoms, 4,992 k-points): 2.2 min on 4 vCPUs (Intel Xeon).", "r²SCAN single point (4 atoms, 3,000 k-points): 48 s on 4 vCPUs (AMD EPYC).", "Together these used 43 vCPU-minutes."]}}